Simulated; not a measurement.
{"formula": "NaAg2PuCl6", "space_group": "R-3", "property": "effective masses", "method": {"name": "r²SCAN+rVV10 without spin–orbit coupling or phonons, as the bare bands' conductivity masses, averaged over each edge's carriers at 300 K", "program": "The DFT code and BoltzTraP2 26.3.1"}, "notes": ["A carrier's mass is the harmonic mean over directions.", "The distance to the next band is the least at one k-point, among the states within 0.1 eV of the edge.", "The masses are averaged over magnetic domains.", "A density-of-states mass is that of one band with both spins which would hold as many carriers.", "The moments are held in their order, which a real crystal may have lost at 300 K. Another order, even of nearly the same energy, can halve or double a heavy mass.", "Values are capped at 50 mₑ. A heavier mass is only rough, and the interpolation's noise can make it far too light.", "In reality an actinide's 5f bands are much changed by spin–orbit coupling and by correlation, which are left out, so the figures for any edge that is made of them are only a rough guide.", "Coordinates of k are in the reciprocal axes of the conventional cell.", "The remaining notes are on the crystal's structure and ground state.", "A partly filled 5f shell has several states in r²SCAN, and a calculation can end in one that is up to 0.1 eV per atom above the lowest, with another gap and another ranking of the magnetic orders.", "r²SCAN puts the filled 5f levels of plutonium too high and the empty ones too low, so the real gap may be much wider than r²SCAN's, as it was by 1.5 to 2 eV in our tests of three dioxides.", "With spin–orbit coupling a gap in r²SCAN+rVV10 is usually too narrow, so it needn't be nearer the real one than the gap without.", "r²SCAN+rVV10 can choose the wrong magnetic order, or give one to a crystal that really has none."], "caution": "Some of these results are doubtful; see the notes after them.", "values": {"electron_mass_mₑ": "over 50", "electron_masses_by_direction_mₑ": {"in the ab plane": "over 50", "along c": 44}, "electron_density_of_states_mass_mₑ": 16, "effective_density_of_conduction_states_at_300_K_per_cm3": 1.5e+21, "conduction_bottom_at": "zone-boundary point k = (0.5, 0, 0.5)", "distance_to_the_next_conduction_band_of_its_spin_eV": 0.0, "distance_to_the_conduction_bottom_of_the_other_spin_eV": 1.5, "hole_mass_mₑ": "over 50", "hole_masses_by_direction_mₑ": {"in the ab plane": "over 50", "along c": "over 50"}, "hole_density_of_states_mass_mₑ": 21, "effective_density_of_valence_states_at_300_K_per_cm3": 2.4e+21, "valence_top_at": "zone-boundary point k = (0.5, 0, 0.5)", "distance_to_the_next_valence_band_of_its_spin_eV": 0.15, "distance_to_the_valence_top_of_the_other_spin_eV": 1.32}, "structure": {"cell": {"a": 6.807, "c": 19.228}, "sites": [["Na", "3a", 0, 0, 0], ["Ag", "6c", 0, 0, 0.3144], ["Pu", "3b", 0, 0, 0.5], ["Cl", "18f", 0.0104, 0.3225, 0.5863]], "relaxed_in": "r²SCAN+rVV10", "starting_structure": "a calculated one from the Alexandria database"}, "ground_state": {"method": "r²SCAN+rVV10", "program": "dft", "energy_above_hull_meV_per_atom": 46, "magnetic_order": "ferromagnetic", "kind_of_order_is_decided_in_this_method": false}, "notes_on_the_results": {"notes": ["Electrons, whose edge lies at the zone-boundary point k = (0.5, 0, 0.5): 79 mₑ in the ab plane and 43.6 along c, with a harmonic mean of 62. Their density-of-states mass, that of one band with both spins which would hold as many carriers as all their valleys do, is 15.6 mₑ. At the edge's own wavevector, the next band of its spin lies 0.04 eV higher. Among the states within 0.1 eV of the edge, that vertical distance falls to zero. The other spin's edge lies about 1.50 eV higher.", "Holes, whose edge lies at the zone-boundary point k = (0.5, 0, 0.5): 380 mₑ in the ab plane and 580 along c, with a harmonic mean of 430. Their density-of-states mass, that of one band with both spins which would hold as many carriers as all their valleys do, is 21.1 mₑ. At the edge's own wavevector, the next band of its spin lies 0.16 eV lower. Among the states within 0.1 eV of the edge, that vertical distance falls to about 0.15 eV. The other spin's edge lies about 1.32 eV lower.", "The gap of these bands, 1.06 eV, is well under HSE06's, 3.54, so their edges may be other states than the real ones, or have other shapes.", "The interpolation failed our checks on a uniform k-mesh of 216 points, so these masses are from one of 648, with any finer points near the band edges.", "The remaining notes are on the crystal's structure and ground state.", "The ground state's moments on plutonium are the spins alone, without the orbital moments that spin–orbit coupling brings. The real moments on plutonium, and their order, may be quite different, or they may vanish.", "The magnetic order is undecided, since the lowest states are too close to rank with confidence.", "A distortion to a lower symmetry strains the crystal by up to 0.4% and shifts atoms by up to 0.01 Å, which is averaged out in the structure that is given."], "on_the_method": {"known_error": "We have no test on magnets or on bands as narrow as its electrons' and holes', whose masses depend strongly on the functional, and whose real carriers often hop as small polarons."}}, "run_times": {"this_property": ["r²SCAN+rVV10 single point with band energies, 8 runs (10 atoms, 168 k-points, spin-polarised): from 70 s (bands at 32 k-points) to 3.8 min (bands at 320 k-points) on 16 vCPUs, summing to 20 min.", "BoltzTraP2, band interpolation and Boltzmann transport, 2 runs (10 atoms, 5 bands): 5 s (112 irreducible k-points) and 6 s (424 irreducible k-points) on 4 vCPUs (Intel Xeon).", "Together these used 5.5 vCPU-hours."]}}